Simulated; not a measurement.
{"formula": "Ti4C2BiAs", "space_group": "P-6m2", "property": "relaxed structure and formation energy", "method": {"name": "r²SCAN", "program": "dft", "known_error": "On compounds other than oxides and halides in our tests, it missed measured formation enthalpies by 0.06 eV per atom and volumes by 1.6% on average. Its competing phases and elements may have used any of our builds. Put on one zero, their energies agreed within 0.13 meV per atom in nine of ten, but about one magnetic run in fifty ended in another state."}, "notes": ["A learned potential took the relaxation's first steps, and DFT finished it. No distortion of lower symmetry was looked for, except any that an order of spins or orbitals brings, so the crystal may be unstable against one.", "The values with spin–orbit coupling rest on a further run, with no atom moved. All the others leave it out.", "The hull is built from a list of measured and predicted phases of these elements, in the same method. Most of those were relaxed by a learned potential and then loosely by DFT, which in a few left the potential's cell as it was.", "In our tests the cohesive energies of 22 transition metals missed by 0.4 eV per atom on average, and a compound carries its elements' errors in proportion.", "Without spin–orbit coupling, which lowers free atoms of Tl, Pb, Bi and Po, the cohesive energy is too high.", "The states at the Fermi level are averaged over about 0.1 eV.", "A label such as Ti1 counts that element's sites, in the structure's order.", "Our list of phases has no other structure of this formula, so none was compared."], "structure": {"cell": {"a": 3.248, "c": 12.745}, "sites": [["Ti", "2g", 0, 0, 0.3575], ["Ti", "2h", "1/3", "2/3", 0.1858], ["C", "2i", "2/3", "1/3", 0.2678], ["Bi", "1a", 0, 0, 0], ["As", "1d", "1/3", "2/3", 0.5]], "relaxed_in": "r²SCAN", "before_relaxation": {"source": "a calculated one from the Open Quantum Materials Database", "space_group": "P-6m2", "cell": {"a": 3.249, "c": 12.814}, "sites": [["Ti", "2g", 0, 0, 0.3556], ["Ti", "2h", "1/3", "2/3", 0.1851], ["C", "2i", "2/3", "1/3", 0.267], ["Bi", "1a", 0, 0, 0], ["As", "1d", "1/3", "2/3", 0.5]]}}, "values": {"formation_energy_eV_per_atom": -0.812, "energy_above_hull_meV_per_atom": 88, "cohesive_energy_eV_per_atom": 5.7, "band_gap_eV": 0.0, "states_at_fermi_level_per_eV_per_atom": 0.51, "unenhanced_sommerfeld_coefficient_mJ_per_K2_per_mol_of_atoms": 1.2, "density_g_per_cm3": 7.12, "volume_Å3_per_atom": 14.56, "magnetic_order": "none", "formation_energy_with_spin_orbit_eV_per_atom": -0.803, "band_gap_with_spin_orbit_eV": 0.0, "states_at_fermi_level_with_spin_orbit_per_eV_per_atom": 0.52, "dimensions_of_bonding": 3, "is_polar": false, "nearest_neighbours_Å": {"Ti–C": 2.15, "Ti–As": 2.61, "Ti–Bi": 3.02}, "neighbours": {"Ti1": "3 C at 2.20 Å, 3 As at 2.61 Å and 9 Ti (3 at 2.88 and 6 at 3.25 Å) [TiC₃As₃ octahedron, angles 77 to 95°]", "Ti2": "3 C at 2.15 Å, 9 Ti (3 at 2.88 and 6 at 3.25 Å) and 3 Bi at 3.02 Å", "C": "6 Ti (3 at 2.15 and 3 at 2.20 Å)", "Bi": "6 Ti at 3.02 Å and 6 Bi at 3.25 Å [anticuboctahedron]", "As": "6 Ti at 2.61 Å"}, "lowest_mixture_of_other_formulas": [{"formula": "Ti6C4As", "space_group": "Cmcm", "share_of_atoms": 0.458, "formation_energy_eV_per_atom": -1.027, "structure_is_from": "Alexandria"}, {"formula": "Ti3CAs", "space_group": "Cmcm", "share_of_atoms": 0.417, "formation_energy_eV_per_atom": -1.031, "structure_is_from": "Alexandria"}, {"formula": "Bi", "share_of_atoms": 0.125}], "energy_above_that_mixture_meV_per_atom": 88}, "notes_on_the_results": {"notes": ["Through its 3 C and 3 As, Ti1 shares a face with 1 Ti, edges with 9 Ti, and corners with 9 Ti (Ti–C/As–Ti 138 to 178°). Through its 3 C, Ti2 shares edges with 3 Ti, and corners with 9 Ti (Ti–C–Ti 98 to 178°). That count leaves out Bi.", "The formation energy is relative to ω-Ti (lower in r²SCAN than its usual form), graphite, rhombohedral Bi and black As (not its usual form).", "No lower state came from starting with parallel spins."]}, "run_times": {"relaxation_and_ground_state": ["The learned potential PET-MAD, first guess at the structure, which DFT may not use (8 atoms): 10 s on 4 vCPUs (AMD EPYC).", "r²SCAN single point, 5 runs (8 atoms): from 10 s (363 k-points, light settings) to 24 s (900 k-points) on 4 vCPUs (Intel Xeon), summing to 77 s.", "r²SCAN relaxation (8 atoms, 432 k-points, 4 steps): 18 s on 4 vCPUs (Intel Xeon).", "r²SCAN relaxation (8 atoms, 900 k-points, 5 steps): 8 s on 16 vCPUs (AMD EPYC).", "r²SCAN single point with band energies (8 atoms, 432 k-points, bands at 184 k-points): 34 s on 4 vCPUs (Intel Xeon).", "r²SCAN single point with density of states (8 atoms, 243 k-points, 1,944-point k-mesh for the density of states): 28 s on 4 vCPUs (Intel Xeon).", "r²SCAN+SOC single point with density of states (8 atoms, 243 k-points, 1,944-point k-mesh for the density of states): 22 s on 16 vCPUs (Intel Xeon).", "Together these used 19 vCPU-minutes."]}}